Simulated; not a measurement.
{"title": "A matched pair for the selective deposition of Mo: MoCl₅, with iPrOH as the inhibitor, on Mo(110) and on SiO₂", "precursor": "MoCl₅ [molybdenum pentachloride]", "inhibitor": "iPrOH [isopropanol]", "co-reactant": "H₂ [hydrogen]", "series": ["Selective deposition: MoCl₅ [molybdenum pentachloride], after each inhibitor, on two surfaces. The first is bare Mo(110), and the second is amorphous SiO₂ with 4.1 OH per nm²"], "method": "Plane-wave PAW DFT, on periodic slabs. Learned potentials quenched any glass and proposed the poses and paths, and r²SCAN+rVV10 refined the lowest, so it gives the structures, bond lengths and charges. The other functionals' energies are single points on those structures, with hybrids only where the slab has a gap. A lower pose or path may exist, and only a few sorts of first reaction were searched. On a layer those were up to three sorts at what is left of the surface, and one attack on the inhibitor.", "known_errors": "Such calculations failed our test of whether they predict a measured selectivity. A kinetic rule, which we fixed beforehand, turned their energies into a call of growth on one surface, on the other, or with no selectivity. It was right for 22 of 50 published cases (44%), where always saying “no selectivity” is right for 25. Of the 25 selective cases it got 6 and had 3 backwards, and it called 9 of the other 25 selective. Where all the functionals agreed it was right for 19 of 38. On 24 further cases it got 11, as does that same guess. This tests the slabs, the energies and that rule together, and says nothing of any one energy's accuracy. The simpler comparisons of rates that are given here weren't tested themselves, and neither they nor the methods' agreement should be read as a forecast of whether or where a film grows. Each surface is one small, ideal patch, which is taken to stay as it is. A rate is that of the most reactive site that was found, however scarce, so a face with few such sites can seem as reactive as one with many. Steps, grain boundaries, dirt, later reactions, the precursor's decomposition in the gas and the growth of nuclei are left out, so a ratio of first steps' rates isn't a film's selectivity. This method's transition states missed our check against measurements: r²SCAN+rVV10 put 18 of 19, mostly of small molecules on silicon and metals, lower against the gas than experiments do, and was off by 0.38 eV on average (76% of their mean size, or 3.7 decades in a rate at 250 °C), and rev-vdW-DF2 by 0.30 eV (59%). A second check judged r²SCAN+rVV10's mean errors by pass marks that we fixed beforehand. Its measurements are mostly of small molecules, and its desorptions mostly of weakly bound ones, near 200 K. The 55 free-energy barriers to desorption from metals were 22% off, mostly too high, which passes, but is no better than guessing one value for all (rev-vdW-DF2 was 30% off, mostly too low, and misses). Without Au and Ag r²SCAN+rVV10's error is 32%, which would miss. The 31 on bare oxides and graphite were 18% off, which passes (rev-vdW-DF2 was 29% off, and misses). The 20 prefactors of desorption were 1.5 decades off, mostly too high, which only just passes, but is no better than guessing one value for all. The 16 free-energy barriers to a first reaction on metals were 26% off, mostly too low, which misses (rev-vdW-DF2 was 26% off, mostly too low, and misses). The 14 free-energy barriers to a layer's decomposition on metals were 51% off, mostly too high, which misses, and is no better than guessing one value for all (rev-vdW-DF2 was 50% off, and misses). The worst was four times too high, in a perfect layer that left its fragments no free site, and 3 more layers gave no value. The 10 chances that a precursor reacts at a collision were 4.2 decades off, too high in 8, which misses, and is no better than guessing one value for all (rev-vdW-DF2 was 4.0 decades off, too high in 8, and misses). About half of those references are our estimates from the dose that saturates a face, whereas the calculation is for its best site. The 12 chances that H₂ or CH₄ reacts at a collision with a metal were 1.6 decades off, too high in 12, which passes (rev-vdW-DF2 was 1.0 decades off, too high in 10, and passes). The 43 full layers' densities were 27% off, which misses. On metals the outcome was right for 42 of 43 molecules that react on heating, and 18 of 27 that leave whole, which misses. Another 5 of its slowest cases hadn't ended. No rate was checked for a precursor of Mo, Ru or Hf, on a native oxide, or for any precursor on a layer. The SiO₂ slab isn't in its lowest form. The values here count from the slab as it was prepared, unless they say otherwise.", "definitions": "Energies are electronic ones, in eV, with no zero-point term. A binding energy, a top and a reaction energy count from the surface and the molecule apart, and are negative where they lie lower. A reaction's top is its highest saddle, or what stands in for one, and its products may lie higher still. Its barrier is that top above the whole molecule's bound state, as it's given. No barrier was searched between that state and the gas or a path's start, so the desorption barrier is taken as the binding's size. A reaction's values are those of the site where its path was followed, and its product may lie lower at another. A table of the fastest reaction's rates takes each method's own fastest at each temperature. But on a layer each reaction's way in from the gas was followed too, and gives the top where it's the harder step. A layer's loss counts from the intact layer, with any co-reactant apart. It's that of one of the better-held molecules, so a weaker one may go sooner, and the last ones later. A method that has no value for it is given r²SCAN+rVV10's in the fates. Those and the uptakes are a freshly dosed layer's, before any co-reactant. A star marks what is bound to the surface, and ·H a molecule or ligand that has taken up a hydrogen.", "rates": {"about": "Rates are by transition-state theory, from each named method's energies on r²SCAN+rVV10's structures, with a value for each temperature. The spread is the range of the methods' logarithms. rev-vdW-DF2 and optB88-vdW are close kin, so their agreement shows little. Gases are ideal, with their translation, rigid rotation, symmetry number and spin. Calculated vibrations are r²SCAN+rVV10's harmonic ones, of the whole molecule and of the surface's light atoms that it engages. A small imaginary one counts as real, and any under 50 cm⁻¹ is raised to that. Vibrations from the clean face are r²SCAN+rVV10's harmonic ones for the same sort of state without the inhibitor, so they leave out any entropy that crowding takes. Estimated vibrations come from a rule of ours, which turns a gas's rigid motions into soft vibrations and is fitted to calculated ones, so their prefactors are only typical ones. On 919 calculated states, most of them outside that fit, it misses the free energy's thermal part by 12% on average (about 13-fold in a rate at 280 °C), and by far more with bulky ligands, so it's shifted to match a like calculated state where there is one. Every site is taken to cover 0.2 nm², to match the calculated one, to ignore its neighbours and to trap each molecule that strikes it while it's empty. Desorption follows from that by detailed balance. “At once” marks a constant over kT/h, about 10¹³ s⁻¹, where this theory fails and no spread is given. A reaction's rate is how fast an unreacted site is converted for good, if that were its only reaction. A product can fall back until its by-product leaves, or until a further step uses it up, which is assumed to take a second. Only the time that a site spends unreacted is counted, so a rate can exceed that step's. A reaction with no barrier, whose product lies below the bound molecule, is taken straight from the gas, with no wait as that molecule, so its rate is an upper limit. A layer's group that leaves as a molecule counts as lost only once it's in the gas. An H atom that splits off an arriving molecule on a metal is assumed not to return. The rate includes the wait for a molecule, so it can't exceed the collisions, and methods that all reach that limit may still differ on the barrier. Tunnelling, other conformers and a weakly bound molecule's free gliding are left out, so the spread isn't the whole error. These are single steps on an ideal face, and not rates of growth.", "celsius": [250, 400, 550], "pressures_Pa": {"precursor": 10, "inhibitor": 100, "co-reactant": 100}}, "surfaces": {"Mo(110)": {"is": "bare Mo(110)", "work_function_eV": {"r²SCAN+rVV10": 4.74}}, "SiO₂": {"is": "amorphous SiO₂ with 4.1 OH per nm²", "note": "This is one patch of 1.5 nm² of one glass, whose sites differ from each other and from other patches'. It has strained small rings, and hollows about 5 Å deep.", "slab's_band_edges_from_the_vacuum_eV": {"r²SCAN+rVV10": {"highest_filled": -8.15, "lowest_empty": -1.93}, "HSE06-D3(BJ)": {"highest_filled": -9.09, "lowest_empty": -1.75}}}}, "precursor_on_the_clean_surfaces": {"Mo(110)": {"cell": "1.12 nm², 64 atoms before the gas, 3×3 k-points and 510 eV", "doubts": ["Some of these results are doubtful; see the notes after them."], "whole_molecule": {"held_by": "4 bonds between its Mo and the face's Mo and 8 bonds between its Cl and the face's Mo", "shortest_distances_Å": {"its Mo to the face's Mo": 2.58, "its Cl to the face's Mo": 2.41}, "its_most_stretched_bond": "Mo–Cl, by 16%", "bader_charge_of_the_bound_molecule_e": -1.8, "binding_energy_eV": {"r²SCAN+rVV10": -6.78, "rev-vdW-DF2": -6.31, "optB88-vdW": -6.23, "spread": "0.55 eV (8%)"}, "vibrations": "calculated", "desorption": {"log10_prefactor_per_second_at_400_C": 17.4, "log10_rate_constant_per_second": {"r²SCAN+rVV10": [-46.6, -32.3, -23.3], "rev-vdW-DF2": [-42.0, -28.8, -20.4], "optB88-vdW": [-41.3, -28.2, -19.9], "spread": [5.3, 4.1, 3.4]}}}, "fastest_reaction_by_r²SCAN+rVV10_at_400_C": {"equation": "MoCl₅ → MoCl₄* + Cl*", "doubts": ["Some of these results are doubtful; see the notes after them."], "sort": "scission of its Mo–Cl bond", "bader_charge_of_the_gas's_atoms_at_its_end_e": -2.19, "reaction_energy_eV": {"r²SCAN+rVV10": -7.56, "rev-vdW-DF2": -6.98, "optB88-vdW": -6.85, "spread": "0.71 eV (9%)"}, "vibrations": "calculated", "notes_on_the_results": {"doubts": ["No barrier was found on the path to its product, so its rate is an upper limit."]}}, "log10_rate_of_the_fastest_reaction_per_site_per_second": {"r²SCAN+rVV10": [4.1, 4.1, 4.0], "rev-vdW-DF2": [4.1, 4.1, 4.0], "optB88-vdW": [4.1, 4.1, 4.0], "spread": [0.0, 0.0, 0.0]}, "notes_on_the_results": {"doubts": ["The search for poses also met a reacted state (MoCl₅ → MoCl₃* + Cl* + Cl*) at about -7.7 eV in r²SCAN+rVV10, below the bound molecule and every product on the surface that is given. No path to it is given, so the molecule may be held more firmly than these values and rates suggest."]}}, "SiO₂": {"cell": "1.45 nm², 101 atoms before the gas, 1×1 k-points and 540 eV", "whole_molecule": {"held_by": "1 bond between its Mo and the face's O and 1 hydrogen bond between its Cl and the face's H", "shortest_distances_Å": {"its Mo to the face's O": 2.28, "its Cl to the face's H": 2.11}, "bader_charge_of_the_bound_molecule_e": -0.04, "binding_energy_eV": {"r²SCAN+rVV10": -1.08, "rev-vdW-DF2": -0.9, "optB88-vdW": -1.18, "HSE06-D3(BJ)": -1.15, "spread": "0.28 eV (26%)"}, "vibrations": "calculated", "desorption": {"log10_prefactor_per_second_at_400_C": 17.6, "log10_rate_constant_per_second": {"r²SCAN+rVV10": [8.3, 10.4, 11.7], "rev-vdW-DF2": [10.0, 11.7, 12.8], "optB88-vdW": [7.4, 9.7, 11.1], "HSE06-D3(BJ)": [7.6, 9.9, 11.3], "spread": [2.6, 2.0, 1.7]}}}, "fastest_reaction_by_r²SCAN+rVV10_at_400_C": {"equation": "O–H* + MoCl₅ → O–MoCl₄* + HCl", "doubts": ["Some of these results are doubtful; see the notes after them."], "sort": "exchange of its Cl with the face's O–H", "lengths_at_its_top_Å": {"O–H, parting": 1.83, "H–Cl, forming": 1.31, "Mo–O, forming": 1.96}, "barrier_eV": {"r²SCAN+rVV10": 0.66, "rev-vdW-DF2": 0.6, "optB88-vdW": 0.56, "HSE06-D3(BJ)": 0.64, "spread": "0.10 eV (15%)"}, "top_eV": {"r²SCAN+rVV10": -0.41, "rev-vdW-DF2": -0.31, "optB88-vdW": -0.62, "HSE06-D3(BJ)": -0.51, "spread": "0.31 eV (76%)"}, "reaction_energy_with_the_by_product_in_the_gas_eV": {"r²SCAN+rVV10": -0.2, "rev-vdW-DF2": -0.15, "optB88-vdW": -0.4, "HSE06-D3(BJ)": -0.35, "spread": "0.25 eV (125%)"}, "the_same_with_the_product_settled_to_a_lower_form_which_the_rates_do_not_use_eV": {"r²SCAN+rVV10": -0.67, "rev-vdW-DF2": -0.5, "optB88-vdW": -0.65, "HSE06-D3(BJ)": -0.72, "spread": "0.22 eV (33%)"}, "desorption_barrier_of_the_by_product_eV": {"r²SCAN+rVV10": 0.34, "rev-vdW-DF2": 0.31, "optB88-vdW": 0.4, "HSE06-D3(BJ)": 0.37, "spread": "0.09 eV (26%)"}, "vibrations": "calculated", "log10_prefactor_per_second_at_400_C": 13.3, "notes_on_the_results": {"doubts": ["Another proposed path, which might be lower, came to nothing in DFT."]}}, "log10_rate_of_the_fastest_reaction_per_site_per_second": {"r²SCAN+rVV10": [3.1, 2.3, 1.8], "rev-vdW-DF2": [2.2, 1.6, 1.2], "optB88-vdW": [4.1, 3.7, 3.1], "HSE06-D3(BJ)": [3.8, 3.0, 2.4], "spread": [1.9, 2.1, 1.9]}, "other_reactions": [{"equation": "MoCl₅ → MoCl₄* + Cl*", "no_result": "DFT followed it, but its top, its product or its rate was unsound, so its values are left out. As calculated it wasn't clearly faster than those that are given, though it might be."}]}}, "inhibitor_on_the_clean_surfaces": {"Mo(110)": {"cell": "1.12 nm², 64 atoms before the gas, 3×3 k-points and 540 eV", "whole_molecule": {"held_by": "2 bonds between its O and the face's Mo", "shortest_distances_Å": {"its O to the face's Mo": 2.34}, "its_most_stretched_bond": "C–O, by 4%", "bader_charge_of_the_bound_molecule_e": -0.05, "binding_energy_eV": {"r²SCAN+rVV10": -1.21, "rev-vdW-DF2": -1.03, "optB88-vdW": -1.08, "spread": "0.18 eV (15%)"}, "vibrations": "calculated", "desorption": {"log10_prefactor_per_second_at_400_C": 16.6, "log10_rate_constant_per_second": {"r²SCAN+rVV10": [6.1, 8.4, 9.9], "rev-vdW-DF2": [7.8, 9.7, 11.0], "optB88-vdW": [7.3, 9.4, 10.7], "spread": [1.7, 1.3, 1.1]}}}, "fastest_reaction_by_r²SCAN+rVV10_at_400_C": {"equation": "iPrOH → OiPr* + H*, by O–H scission", "sort": "scission of its O–H bond", "lengths_at_its_top_Å": {"O–H, parting": 1.18}, "bader_charge_of_the_gas's_atoms_at_its_end_e": -1.14, "barrier_eV": {"r²SCAN+rVV10": 0.3, "rev-vdW-DF2": 0.28, "optB88-vdW": 0.31, "spread": "0.03 eV (10%)"}, "vibrations": "calculated", "log10_prefactor_per_second_at_400_C": 13.0}, "log10_rate_of_the_fastest_reaction_per_site_per_second": {"r²SCAN+rVV10": [5.5, 5.4, 5.4], "rev-vdW-DF2": [5.5, 5.4, 5.4], "optB88-vdW": [5.5, 5.4, 5.4], "spread": [0.0, 0.0, 0.0]}, "other_reactions": [{"equation": "iPrOH → C₃H₇O* + H*, by C–H scission", "doubts": ["Some of these results are doubtful; see the notes after them."], "notes_on_the_results": {"doubts": ["Its reaction energy is that of a lower form of the product, to which no way was calculated."]}}]}, "SiO₂": {"cell": "1.45 nm², 101 atoms before the gas, 1×1 k-points and 540 eV", "whole_molecule": {"held_by": "1 hydrogen bond between its O and the face's H and 1 hydrogen bond between its H and the face's O", "shortest_distances_Å": {"its O to the face's H": 1.59, "its H to the face's O": 1.89}, "bader_charge_of_the_bound_molecule_e": 0.05, "binding_energy_eV": {"r²SCAN+rVV10": -1.09, "rev-vdW-DF2": -1.05, "optB88-vdW": -1.22, "HSE06-D3(BJ)": -1.11, "ωB97M-V": -1.06, "spread": "0.17 eV (16%)"}, "vibrations": "calculated", "desorption": {"log10_prefactor_per_second_at_400_C": 17.1, "log10_rate_constant_per_second": {"r²SCAN+rVV10": [7.8, 9.9, 11.2], "rev-vdW-DF2": [8.1, 10.1, 11.4], "optB88-vdW": [6.5, 8.9, 10.3], "HSE06-D3(BJ)": [7.5, 9.7, 11.0], "ωB97M-V": [8.0, 10.0, 11.3], "spread": [1.6, 1.2, 1.1]}}}, "fastest_reaction_by_r²SCAN+rVV10_at_400_C": {"equation": "OH* + iPrOH → OiPr* + H₂O", "sort": "condensation of its O–H with the face's O–H group", "lengths_at_its_top_Å": {"O–H, parting": 1.16, "Si–O, forming": 1.79, "H–O, forming": 1.2}, "barrier_eV": {"r²SCAN+rVV10": 1.44, "rev-vdW-DF2": 1.44, "optB88-vdW": 1.55, "HSE06-D3(BJ)": 1.63, "ωB97M-V": 1.59, "spread": "0.19 eV (13%)"}, "reaction_energy_with_the_by_product_in_the_gas_eV": {"r²SCAN+rVV10": -0.15, "rev-vdW-DF2": -0.14, "optB88-vdW": -0.22, "HSE06-D3(BJ)": -0.16, "ωB97M-V": -0.19, "spread": "0.08 eV (53%)"}, "desorption_barrier_of_the_by_product_eV": "The products lie under 0.1 eV higher apart than where the path ended, which may be a strained state.", "vibrations": "calculated", "log10_prefactor_per_second_at_400_C": 11.6}, "log10_rate_of_the_fastest_reaction_per_site_per_second": {"r²SCAN+rVV10": [-3.1, -2.5, -2.1], "rev-vdW-DF2": [-3.6, -2.8, -2.4], "optB88-vdW": [-2.9, -2.3, -1.9], "HSE06-D3(BJ)": [-4.3, -3.8, -3.2], "ωB97M-V": [-3.9, -3.9, -3.2], "spread": [1.4, 1.6, 1.3]}, "other_reactions": [{"equation": "iPrOH → OiPr* + H*, by O–H scission, opening one of the face's Si–O bonds", "doubts": ["Some of these results are doubtful; see the notes after them."], "notes_on_the_results": {"doubts": ["At 400 °C its product mostly falls back.", "A stretch of its way has no located saddle, and a higher one may lie there.", "A path with a saddle 0.37 eV lower was passed over, for its poorer product or its other stages."]}}]}}, "inhibitor_layers": {"Mo(110)": {"form": "a layer of C₃H₇O from iPrOH, held by O–Mo bonds (iPrOH → C₃H₇O* + ½ H₂)", "height_Å": 4.6, "bonds_to_the_face": {"O–Mo": {"for_each_molecule": 3.0, "mean_Å": 2.21}}, "share_of_the_face_hidden_from_above": 0.89, "widest_opening_from_above_Å": 1.2, "widest_opening_with_one_missing_Å": 3.2, "energy_of_adding_the_first_eV": {"r²SCAN+rVV10": -2.12, "rev-vdW-DF2": -1.96, "optB88-vdW": -2.04, "spread": "0.16 eV (8%)"}, "loss_by_heat": {"doubts": ["Some of these results are doubtful; see the notes after them."], "top_eV": {"r²SCAN+rVV10": 0.83, "rev-vdW-DF2": 0.69, "optB88-vdW": 0.68, "spread": "0.15 eV (18%)"}, "vibrations": "calculated and estimated", "log10_rate_of_crossing_its_top_per_molecule_per_second": {"r²SCAN+rVV10": [5.9, 7.6, 8.7], "rev-vdW-DF2": [7.2, 8.6, 9.5], "optB88-vdW": [7.3, 8.7, 9.6], "spread": [1.4, 1.1, 0.9]}, "notes_on_the_results": {"doubts": ["By r²SCAN+rVV10 at 400 °C its product mostly falls back, so its rate of crossing is an upper limit on its decomposing by this path.", "In C₃H₇O* → C₃H₇* + O* nothing was followed to the gas. Its products lie where the path ended, which may be far above their lowest places. So the molecule may decompose nearly as fast as it crosses that top.", "The layer is crowded, in that its weakest molecule gains 0.5 eV less than a lone one in r²SCAN+rVV10. Any one molecule's loss can relieve that, so a fast loss may only thin the layer."]}}, "loss_by_H₂": {"equation": "C₃H₇O* + H₂ → iPrOH + H*", "doubts": ["Some of these results are doubtful; see the notes after them."], "top_eV": {"r²SCAN+rVV10": 0.38, "rev-vdW-DF2": 0.45, "optB88-vdW": 0.56, "spread": "0.18 eV (47%)"}, "reaction_energy_with_the_by_product_in_the_gas_eV": {"r²SCAN+rVV10": 0.77, "rev-vdW-DF2": 0.72, "optB88-vdW": 0.93, "spread": "0.21 eV (27%)"}, "vibrations": "calculated", "log10_rate_per_molecule_per_second": {"r²SCAN+rVV10": [-6.4, -1.9, 0.8], "rev-vdW-DF2": [-4.9, -0.8, 1.0], "optB88-vdW": [-5.2, -1.1, 0.4], "spread": [1.5, 1.1, 0.6]}, "notes_on_the_results": {"doubts": ["Its path passes through a minimum at -1.63 eV in r²SCAN+rVV10, and its rate includes the wait there, with another state's vibrations standing in for that minimum's.", "One of its bonds parts where no saddle was located, so its saddle is that of another stage.", "The layer is crowded, in that its weakest molecule gains 0.5 eV less than a lone one in r²SCAN+rVV10. Any one molecule's loss can relieve that, so a fast loss may only thin the layer."]}}}, "SiO₂": {"form": "a layer of C₃H₇O and H from iPrOH, held by O–Si bonds, in which each molecule has opened one of the face's own bonds (iPrOH → C₃H₇O* + H*)", "doubts": ["Some of these results are doubtful; see the notes after them."], "molecules_in_the_cell": 2, "molecules_per_nm2": 1.4, "height_Å": 3.8, "bonds_to_the_face": {"O–Si": {"for_each_molecule": 1.0, "mean_Å": 1.61}}, "hydrogen_bonds": {"the face's O–H to its O": {"for_each_molecule": 0.5, "mean_Å": 1.75}}, "share_of_the_face_hidden_from_above": 0.33, "widest_opening_from_above_Å": 7.3, "widest_opening_with_one_missing_Å": 10.6, "face's_protons_left_in_the_cell": {"O–H": 8}, "energy_of_adding_the_first_eV": {"r²SCAN+rVV10": -1.43, "rev-vdW-DF2": -1.35, "optB88-vdW": -1.52, "HSE06-D3(BJ)": -1.41, "ωB97M-V": -1.42, "spread": "0.17 eV (12%)"}, "notes_on_the_results": {"doubts": ["By r²SCAN+rVV10 this form wouldn't be taken up in 100 s at 100 Pa and then stay for a second, between 100 and 300 °C, so the layer may not form.", "The layer that we call full hides 33% of the face, not counting the face's own groups, and has an opening 7.3 Å wide. One more molecule can be added, and only our criterion on its energy stops the layer there.", "Its first molecule's energy is -1.43 eV in r²SCAN+rVV10, where the separate calculation of its reactions on the clean face gave -0.89, at another site or in another pose or cell.", "The layer with a hole lies 0.8 eV above the best packing of as many molecules, and one of its face's atoms is 3.2 Å from its place on the clean face. So the hole may be more reactive than a site that was never filled."]}}}, "precursor_on_a_full_layer": {"Mo(110)": {"note": "These take the layer as given, though r²SCAN+rVV10 doesn't show it to stay at 250 or 400 or 550 °C.", "cell": "1.54 nm², with 154 atoms in the slab and its layer, 2×2 k-points and a cutoff of 540 eV", "doubts": ["Some of these results are doubtful; see the notes after them."], "not_searched": ["No further reaction was searched, since in the learned potential the precursor reacts freely with the face itself."], "whole_molecule": {"held_by": "bonding of its Mo to the face's Mo and bonding of its Cl to the face's Mo", "shortest_distances_Å": {"its Mo to the face's Mo": 2.57}, "height_of_its_Mo_above_the_undisturbed_layer's_highest_heavy_atom_Å": -1.6, "bader_charge_of_the_bound_molecule_e": -2.33, "binding_energy_eV": {"r²SCAN+rVV10": -4.96, "rev-vdW-DF2": -4.37, "optB88-vdW": -4.27, "spread": "0.69 eV (14%)"}, "vibrations": "estimated", "desorption": {"log10_prefactor_per_second_at_400_C": 18.1, "log10_rate_constant_per_second": {"r²SCAN+rVV10": [-28.4, -18.1, -11.5], "rev-vdW-DF2": [-22.8, -13.6, -7.9], "optB88-vdW": [-21.7, -12.8, -7.2], "spread": [6.7, 5.3, 4.3]}}}, "fastest_reaction_by_r²SCAN+rVV10_at_400_C": {"equation": "MoCl₅ → MoCl₄* + Cl*", "doubts": ["Some of these results are doubtful; see the notes after them."], "sort": "scission of its Mo–Cl bond", "lengths_at_its_top_Å": {"Mo–Cl, parting": 3.11}, "barrier_eV": "Its top lies below the bound state that is given.", "top_eV": {"r²SCAN+rVV10": -5.04, "rev-vdW-DF2": -4.44, "optB88-vdW": -4.36, "spread": "0.68 eV (13%)"}, "reaction_energy_eV": {"r²SCAN+rVV10": -5.2, "rev-vdW-DF2": -4.58, "optB88-vdW": -4.49, "spread": "0.71 eV (14%)"}, "vibrations": "from the clean face and estimated", "notes_on_the_results": {"doubts": ["By r²SCAN+rVV10 at 400 °C its product mostly falls back, so its rate rests on the assumed further step, and would be higher if that is quicker.", "The search moved inhibitors by up to 3.8 Å across the face, and the energies include that. No barrier to those moves was calculated, so the layer may block more than this shows.", "Other bonds changed too, or an inhibitor was pushed up, and the energies include that."]}}, "log10_rate_of_the_fastest_reaction_per_site_per_second": {"r²SCAN+rVV10": [2.3, 1.8, 1.4], "rev-vdW-DF2": [2.0, 1.6, 1.3], "optB88-vdW": [2.2, 1.7, 1.4], "spread": [0.3, 0.2, 0.1]}, "notes_on_the_results": {"doubts": ["The search moved inhibitors by up to 3.9 Å across the face, and the energies include that. No barrier to those moves was calculated, so the layer may block more than this shows."]}}, "SiO₂": "It wasn't calculated, since this layer isn't shown to stay at any of these temperatures, by any of the methods."}, "precursor_on_a_layer_with_one_molecule_missing": {"Mo(110)": {"note": "These take the layer as given, though r²SCAN+rVV10 doesn't show it to stay at 250 or 400 or 550 °C.", "cell": "1.54 nm², with 143 atoms in the slab and its layer, 2×2 k-points and a cutoff of 540 eV", "doubts": ["Some of these results are doubtful; see the notes after them."], "not_searched": ["No further reaction was searched, since in the learned potential the precursor reacts freely with the face itself."], "whole_molecule": {"held_by": "bonding of its Mo to the face's Mo and bonding of its Cl to the face's Mo", "shortest_distances_Å": {"its Mo to the face's Mo": 2.54}, "height_of_its_Mo_above_the_undisturbed_layer's_highest_heavy_atom_Å": -1.6, "bader_charge_of_the_bound_molecule_e": -2.25, "binding_energy_eV": {"r²SCAN+rVV10": -5.46, "rev-vdW-DF2": -4.98, "optB88-vdW": -4.92, "spread": "0.54 eV (10%)"}, "vibrations": "estimated", "desorption": {"log10_prefactor_per_second_at_400_C": 18.1, "log10_rate_constant_per_second": {"r²SCAN+rVV10": [-33.3, -21.8, -14.6], "rev-vdW-DF2": [-28.6, -18.2, -11.6], "optB88-vdW": [-28.1, -17.8, -11.2], "spread": [5.2, 4.0, 3.4]}}}, "fastest_reaction_by_r²SCAN+rVV10_at_400_C": {"equation": "MoCl₅ → its products* (Mo–Cl parted)", "doubts": ["Some of these results are doubtful; see the notes after them."], "sort": "the reaction of a pose as DFT relaxed it", "reaction_energy_eV": {"r²SCAN+rVV10": -6.93, "rev-vdW-DF2": -6.36, "optB88-vdW": -6.34, "spread": "0.59 eV (9%)"}, "vibrations": "estimated", "notes_on_the_results": {"doubts": ["No barrier was found on the path to its product, so its rate is an upper limit.", "That nothing hinders its way from the gas is the learned potential's finding alone.", "The search moved inhibitors by up to 1.7 Å across the face, and the energies include that. No barrier to those moves was calculated, so the layer may block more than this shows."]}}, "log10_rate_of_the_fastest_reaction_per_site_per_second": {"r²SCAN+rVV10": [4.1, 4.1, 4.0], "rev-vdW-DF2": [4.1, 4.1, 4.0], "optB88-vdW": [4.1, 4.1, 4.0], "spread": [0.0, 0.0, 0.0]}, "other_reactions": [{"equation": "MoCl₅ → MoCl₄* + Cl*, where the product has changes beyond this equation (1 more Cl parted from the Mo)", "doubts": ["Some of these results are doubtful; see the notes after them."], "r²SCAN+rVV10": {"top_eV": -6.23, "reaction_energy_eV": -6.75}, "notes_on_the_results": {"doubts": ["Its saddle wasn't followed down to the reactants and the products.", "The search moved inhibitors by up to 1.8 Å across the face, and the energies include that. No barrier to those moves was calculated, so the layer may block more than this shows.", "Other bonds changed too, or an inhibitor was pushed up, and the energies include that."]}}], "notes_on_the_results": {"doubts": ["The search moved inhibitors by up to 3.9 Å across the face, and the energies include that. No barrier to those moves was calculated, so the layer may block more than this shows."]}}, "SiO₂": "It wasn't calculated, since this layer isn't shown to stay at any of these temperatures, by any of the methods."}, "comparison": {"about": "These are calculated steps on ideal slabs, and no forecast of whether or where a film grows, even where the methods agree. A rule that we built on such steps called 22 of 50 published cases of selective deposition rightly (44%), where always saying “no selectivity” gets 25. What follows comes from the same states as the rates above. The precursor's uptake is how often an empty site gains it for at least a second. Where the bound molecule stays that long, every collision is assumed to count, less any that a calculated saddle before that state turns back. Otherwise it's the collisions times the chance of its likeliest reaction that leaves its central atom there. It has a range where a product can fall back or carry that atom off, or where the whole molecule, if it ignored its neighbours, would fill most sites but leaves within a second, as the further step that uses that state up takes a second or no time. Where r²SCAN+rVV10 has a by-product leave within that second, its calculated exit is the further step, and gives no range. By our own criterion the inhibitor stays where a lone molecule takes the layer's form within 100 s at 100 Pa, and then can't return to the gas within a second. A form that loses an H to a metal, or an acidic one to a bare metallic nitride's N or a metal's adsorbed O (whose hop to the metal is assumed), stays instead unless it's over 0.2 eV uphill in free energy, with that H adsorbed or gone as H₂ at 0.1 Pa, and always where we lack the H's energy. The layer is then taken to be complete, unless heat removes one of its molecules, or takes one over the top of a scission on a metal (other than a β hydrogen's), within a second, which may only thin it, and the precursor then has no rate. Nor has it where a form that wouldn't last crosses such a top, or loses one of two fragments other than H, sooner than it returns to the gas. Otherwise, where no form stays the surface is taken to be clean, though a few molecules may still break there, and where only another form does, whose layer wasn't calculated, the precursor has no rate. A layer is full by our own cut-off on what a further molecule gains, and a missing molecule's site is as it was before the inhibitor came. Further bonds, cross-links and reactions of a molecule's leftover ligands are left out, and only a few sorts of loss were searched. A form that has given off a by-product is assumed not to return, though on a hydroxylated oxide it might, by taking a neighbouring OH's proton.", "the_inhibitor's_fate": {"Mo(110)": {"r²SCAN+rVV10": ["thins or decomposes", "thins or decomposes", "thins or decomposes"], "rev-vdW-DF2": ["thins or decomposes", "thins or decomposes", "thins or decomposes"], "optB88-vdW": ["thins or decomposes", "thins or decomposes", "thins or decomposes"]}, "SiO₂": {"r²SCAN+rVV10": ["doesn't stay by the paths that were found", "doesn't stay", "doesn't stay"], "rev-vdW-DF2": ["doesn't stay by the paths that were found", "doesn't stay", "doesn't stay"], "optB88-vdW": ["has no known fate (its layer's energies and a lone molecule's disagree)", "has no known fate (its layer's energies and a lone molecule's disagree)", "stays in another form"], "HSE06-D3(BJ)": ["doesn't stay by the paths that were found", "has no known fate (its layer's energies and a lone molecule's disagree)", "doesn't stay"], "ωB97M-V": ["doesn't stay by the paths that were found", "doesn't stay", "doesn't stay"]}}, "log10_of_the_precursor's_uptake_on_Mo(110)_over_that_on_SiO₂": {"without the inhibitor": {"r²SCAN+rVV10": [1.0, 1.8, 2.2], "rev-vdW-DF2": [2.0, 2.5, 2.8], "optB88-vdW": [0.0, 0.4, 1.0], "spread": [2.0, 2.1, 1.8]}}, "at_400_C": {"without the inhibitor": "By r²SCAN+rVV10, on Mo(110) the precursor binds by 6.8 eV and stays, and is assumed to be taken up at every collision, which is an upper limit, as any barrier on its way in is left out. On SiO₂ the precursor is taken up by reacting (O–H* + MoCl₅ → O–MoCl₄* + HCl), at about 10^2 s⁻¹. On SiO₂ that reaction may have an easier way than the one that is given, so the rate may be too low. Its calculated uptake is at least tenfold faster on Mo(110) by r²SCAN+rVV10 and rev-vdW-DF2, but within tenfold on the two by optB88-vdW. It's over 1 s⁻¹ on both by all 3 methods."}}, "run_times": {"about": "Measured hours of all the calculations that this pair draws on, most of which other records share. A card is a GPU.", "programs": ["dft", "dft", "PET-MAD-S 1.6.0", "simple-dftd3 1.7"], "r²SCAN+rVV10": {"core_hours": 2016.4}, "rev-vdW-DF2": {"core_hours": 292.21}, "optB88-vdW": {"core_hours": 206.17}, "HSE06-D3(BJ)": {"core_hours": 8.25, "card_hours": 0.1}, "ωB97M-V": {"core_hours": 9.92, "card_hours": 0.08}, "searches, and other runs": {"core_hours": 530.32, "card_hours": 0.2}}}